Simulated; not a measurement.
{"formula": "Ba8RhPd3", "space_group": "C222", "property": "electric field gradients and quadrupole couplings", "method": {"name": "r²SCAN", "program": "our DFT code", "known_error": "In our tests on 74 crystals, 83 quadrupole couplings of various elements lay typically 10% from the measured ones, and within 25% four times in five, though small ones can be far off."}, "notes": ["The gradients are for atoms at rest. Vzz is the tensor's principal value of largest size. A coupling is the size of eQVzz/h, for the isotope's tabulated quadrupole moment Q (Stone, IAEA, INDC(NDS)-0833, 2021). A site's number counts its element's sites in the structure's order."], "caution": "Some of these results are doubtful; see the notes after them.", "values": {"sites": {"Ba1": {"Vzz_1e21_V_per_m2": -7.25, "asymmetry": 0.48, "Vzz_axis": "towards a neighbouring Pd", "isotope": "137Ba", "quadrupole_coupling_size_MHz": 41.4, "highest_NQR_line_MHz": 21.5}, "Ba2": {"Vzz_1e21_V_per_m2": -7.3, "asymmetry": 0.54, "Vzz_axis": "towards a neighbouring Pd", "isotope": "137Ba", "quadrupole_coupling_size_MHz": 41.6, "highest_NQR_line_MHz": 21.8}, "Ba3": {"Vzz_1e21_V_per_m2": 1.7, "asymmetry": 0.79, "Vzz_axis": "at 36° to its shortest bond (to Rh)", "isotope": "137Ba", "quadrupole_coupling_size_MHz": 9.71, "highest_NQR_line_MHz": 5.34}, "Rh": {"Vzz_1e21_V_per_m2": 0.84, "asymmetry": 0.11}, "Pd1": {"Vzz_1e21_V_per_m2": 1.63, "asymmetry": 0.92, "isotope": "105Pd", "quadrupole_coupling_size_MHz": 26.0, "highest_NQR_line_MHz": 6.96}, "Pd2": {"Vzz_1e21_V_per_m2": 1.9, "asymmetry": 0.54, "isotope": "105Pd", "quadrupole_coupling_size_MHz": 30.3, "highest_NQR_line_MHz": 8.65}}}, "structure": {"cell": {"a": 9.065, "b": 13.147, "c": 9.091}, "sites": [["Ba", "4g", 0, 0.2324, 0], ["Ba", "4h", 0, 0.2419, 0.5], ["Ba", "8l", 0.234, 0.01, 0.2418], ["Rh", "2a", 0, 0, 0], ["Pd", "2d", 0, 0, 0.5], ["Pd", "4k", 0.25, 0.25, 0.2528]], "relaxed_in": "r²SCAN", "starting_structure": "a calculated one from the Alexandria database"}, "ground_state": {"method": "r²SCAN", "program": "our DFT code", "energy_above_hull_meV_per_atom": 10, "magnetic_order": "none"}, "notes_on_the_results": {"notes": ["The gradient at Pd1 and Pd2 is what is left of large parts that cancel. In our repeats of gradients over 0.3 × 10²¹ V/m² that passed our other checks, our DFT code's and VASP's sizes differed by over a quarter at 3 of 36 sites of Pd and 12 of 55 of Pt.", "At Rh, Pd1 and Pd2, a coarser mesh of k-points may change the gradient by up to a quarter, or by 0.04 × 10²¹ V/m² where it is small.", "Where the asymmetry is near 1, Vzz's sign and axis say little."]}, "run_times": {"this_property": ["Our DFT code, r²SCAN single point with electric field gradients, 2 runs (12 atoms): 32 s (192 k-points) and 49 s (384 k-points) on 16 vCPUs (AMD EPYC)."]}}